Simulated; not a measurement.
{"formula": "Zr3NiPt2ZnAl2", "space_group": "Amm2", "property": "Bader charges", "method": {"name": "r²SCAN, with Bader's analysis of the density", "program": "our DFT code", "known_error": "In our tests on over 100 crystals, our DFT code's and VASP's mean charges of an element differed by 0.01 e in the median, and by about 0.3 e at most, in perchlorates, where our DFT code's match a calculation with all the electrons."}, "notes": ["A Bader charge is not an oxidation state: in a salt it's usually smaller, and in an alloy it also counts how the atoms share the space.", "Our own script averages the atoms' charges, and gives any maximum of the density on a bond between two like atoms of a non-metal or metalloid to those atoms.", "Electrons between the atoms, as in an electride, count as an atom's unless the density has a maximum there.", "The values leave out spin–orbit coupling."], "structure": {"cell": {"a": 3.517, "b": 12.203, "c": 7.127}, "sites": [["Zr", "2a", 0, 0, 0], ["Zr", "4d", 0, 0.1959, 0.3925], ["Ni", "2a", 0, 0, 0.5992], ["Pt", "4e", 0.5, 0.1699, 0.0902], ["Zn", "2b", 0.5, 0, 0.3439], ["Al", "4e", 0.5, 0.1211, 0.718]], "relaxed_in": "r²SCAN", "starting_structure": "a calculated one from the Open Quantum Materials Database"}, "values": {"mean_charges_e": {"Zr": 1.7, "Ni": -2.35, "Pt": -2.61, "Zn": -0.21, "Al": 1.35}, "mean_basin_volumes_Å3": {"Zr": 13.7, "Ni": 22.2, "Pt": 27.6, "Zn": 15.4, "Al": 9.6}}, "ground_state": {"method": "r²SCAN", "program": "our DFT code", "energy_above_hull_meV_per_atom": 0, "magnetic_order": "none"}, "run_times": {"this_property": ["Our DFT code, r²SCAN single point with Bader charges (9 atoms, 576 k-points): 52 s on 4 vCPUs (AMD EPYC)."]}}